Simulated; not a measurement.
{"material": "I-4 Ni₃P(110) on Fm-3m CoSi₂(110)", "family": "joints between two conductors", "design": {"substrate": "CoSi2", "film": "Ni3P", "fit": 1}, "method": "One abrupt interface between two stoichiometric slabs in vacuum, at 0 K, with the film strained to the substrate. Indices are on the axes of each space group's standard setting. Each crystal was relaxed beforehand in r²SCAN+rVV10 in VASP. The learned potential PET-MAD ranked its faces and endings, and with D3 chose the arrangement, and but for magnetic metals and some other magnets set the film's thinning and inner displacements and each slab's far face, which DFT holds as they are. r²SCAN+rVV10 in our DFT code (PAW, 480 eV, dipole correction) relaxed up to 6 Å on each side of the interface, and the same atoms of each slab alone, for up to three pairs of endings. The values are those of the pair with the highest work of separation less the cost of its two cuts, which is the potential's less what the bare slabs gain in DFT.", "check_against_measurements": {"summary": "The works were compared with published values for 30 pairs. The 6 pairs of solid elements, whose values rest on estimated surface energies, were 0.27 J/m² off (root mean square), but the 24 of a metal on a carbide, nitride or boride, mostly measured as liquid drops and then raised by 28% (the median by which the solid metals' calculated surface energies exceed their liquids' measured surface tensions), were 1.3 J/m² too high on average, and their differences hardly beat predicting none (1.15 against 1.26 J/m²). The work functions of 41 faces, nearly all of elements, were 0.31 eV off, and 0.11 eV too low on average. Works between other compounds, and the distance, are unchecked. About a fifth of the library was added after this comparison: most of its magnets, ordered alloys and semimetals, every crystal of over 24 atoms, and those with Pr, Nd or a noble gas.", "properties": {"work of separation": {"bar": "missed, with an error in a change of 1.18 J/m², against a bar of 0.45 and 1.44 for predicting no change", "least_change_taken_as_resolved": "1.45 J/m²"}, "contact potential": {"bar": "missed, with an error in a change of 0.41 eV, against a bar of 0.30 and 0.82 for predicting no change", "least_change_taken_as_resolved": "0.45 eV"}}}, "warnings": ["Nothing tests how far the two crystals would react in time, or whether this interface could be grown. Other faces, endings or oxygen contents can give very different values."], "substrate": {"formula": "CoSi2", "space_group": "Fm-3m", "lattice_lengths_A": [5.308, 5.308, 5.308], "face": "(110)", "cells_in_the_ending": 1, "outer_planes_before_relaxing": "CoSi₂, CoSi₂ at 1.9 Å", "on_the_relaxed_bare_face": "each element's outermost atom lies at a depth of 0.0 Å for Co and 0.1 Å for Si", "bare_work_function_eV": 5.02}, "film": {"formula": "Ni3P", "space_group": "I-4", "lattice_lengths_A": [8.844, 8.844, 4.317], "face": "(110)", "cells_in_the_ending": 1, "outer_planes_before_relaxing": "Ni₂, NiP at 0.4 Å, P at 1.0 Å, Ni at 1.3 Å", "on_the_relaxed_bare_face": "each element's outermost atom lies at a depth of 0.0 Å for Ni and 0.2 Å for P", "note": "The lattice lengths are the unstrained crystal's, and the bare levels the strained film's.", "bare_work_function_eV": 4.88}, "fit": "3 cells of Ni₃P(110) on 4 of CoSi₂(110), with [1-11] along [1-1-2], in 79.7 Å² and 180 atoms; the film is strained by +0.4% and −2.0% in the plane and +1.0% along its normal", "values": {"work_of_separation_J_per_m2": 3.09, "shortest_distance_across_A": 2.16, "contact_potential_eV": -0.14}, "standard_errors": {}, "definitions": {"work_of_separation_J_per_m2": "The energy to part the interface into two relaxed slabs, with the film still strained.", "shortest_distance_across_A": "The shortest distance between an atom of the substrate and one of the film.", "contact_potential_eV": "The film's work function less the substrate's, on the bare faces that join."}, "search": ["the learned potential PET-MAD, with D3's dispersion, relaxed 32 placings, and has a work of separation of 3.25 J/m² for this one", "CoSi₂ ends, before relaxing and in one cell of its face, in CoSi₂, CoSi₂ at 1.9 Å", "Ni₃P ends, before relaxing and in one cell of its face, in Ni₂, NiP at 0.4 Å, P at 1.0 Å, Ni at 1.3 Å"], "other_endings": [], "bonding": "shortest distance across 2.16 Å (Ni–Si, the film's atom first); contacts within 1.17 times their covalent radii and 0.7 Å of both atoms' shortest: Ni–Si 15.1 per nm² at 2.16–2.62 Å, P–Co 3.8 per nm² at 2.28–2.61 Å, Ni–Co 12.5 per nm² at 2.43–2.81 Å, P–Si 1.3 per nm² at 2.51 Å", "structure": {"cell_A": [[3.753, 5.308, 0.0], [-11.26, 5.308, 0.0], [0.0, 0.0, 38.4]], "symbols": "Co Si Si Co Si Si Co Si Si Co Si Si Co Si Si Co Si Si Co Si Si Co Si Si Co Si Si Co Si Si Co Si Si Co Si Si Co Si Si Co Si Si Co Si Si Co Si Si Co Si Si Co Si Si Co Si Si Co Si Si Co Si Si Co Si Si Co Si Si Co Si Si Co Si Si Co Si Si Co Si Si Co Si Si Ni Ni P Ni P Ni Ni Ni Ni Ni Ni P Ni P Ni Ni Ni Ni P Ni P Ni Ni Ni Ni Ni Ni P Ni P Ni Ni Ni Ni P Ni P Ni Ni Ni Ni Ni Ni P Ni P Ni Ni Ni Ni P Ni P Ni Ni Ni Ni Ni Ni P Ni P Ni Ni Ni Ni P Ni P Ni Ni Ni Ni Ni Ni P Ni P Ni Ni Ni Ni P Ni P Ni Ni Ni Ni Ni Ni P Ni P Ni Ni", "substrate_atoms": 84, "positions_from_the_learned_potential_A": [[-7.51, 5.31, 7.2], [-5.63, 6.59, 7.27], [-5.63, 9.34, 7.27], [-5.63, 7.96, 9.07], [-7.51, 9.3, 9.05], [-7.51, 6.63, 9.05], [-7.51, 5.31, 10.91], [-5.63, 6.63, 10.95], [-5.63, 9.29, 10.95], [-5.63, 7.96, 12.8], [-7.51, 9.29, 12.8], [-7.51, 6.63, 12.8], [-7.51, 5.29, 14.66], [-5.64, 6.64, 14.68], [-5.61, 9.26, 14.69], [-5.63, 7.93, 16.66], [-7.49, 9.3, 16.54], [-7.5, 6.63, 16.51], [-7.55, 5.36, 18.37], [-5.51, 6.52, 18.44], [-5.68, 9.34, 18.39], [-3.76, 5.31, 7.2], [-1.88, 6.59, 7.27], [-5.63, 4.03, 7.27], [-5.63, 2.66, 9.07], [-7.51, 3.99, 9.05], [-3.75, 6.63, 9.05], [-3.76, 5.31, 10.91], [-1.88, 6.63, 10.95], [-5.63, 3.99, 10.95], [-1.88, 7.96, 12.8], [-7.51, 3.98, 12.8], [-3.75, 6.63, 12.8], [-3.78, 5.32, 14.69], [-1.89, 6.64, 14.65], [-5.63, 3.98, 14.66], [-1.9, 7.95, 16.55], [-7.52, 3.99, 16.54], [-3.77, 6.58, 16.58], [-3.65, 5.1, 18.55], [-1.82, 6.57, 18.2], [-5.72, 3.98, 18.43], [-0.0, 0.0, 7.2], [-9.39, 6.59, 7.27], [1.87, 4.03, 7.27], [1.88, 2.66, 9.07], [-0.0, 3.99, 9.05], [0.0, 1.32, 9.05], [3.75, 5.31, 10.91], [-9.38, 6.63, 10.95], [1.88, 3.99, 10.95], [1.88, 2.65, 12.8], [-0.0, 3.98, 12.8], [0.0, 1.33, 12.8], [-7.49, 10.59, 14.67], [-9.37, 6.6, 14.62], [1.88, 4.01, 14.61], [1.87, 2.66, 16.44], [0.02, 4.03, 16.53], [-0.04, 1.31, 16.5], [-0.12, 0.08, 18.49], [-9.46, 6.58, 18.17], [1.89, 3.92, 18.2], [-0.0, 5.31, 7.2], [-1.88, 1.28, 7.27], [-1.88, 4.03, 7.27], [-1.88, 2.66, 9.07], [-3.75, 3.99, 9.05], [0.0, 6.63, 9.05], [-0.0, 5.31, 10.91], [-1.88, 1.33, 10.95], [-1.88, 3.99, 10.95], [-1.88, 2.65, 12.8], [-3.75, 3.98, 12.8], [0.0, 6.63, 12.8], [0.0, 5.33, 14.69], [-1.85, 1.31, 14.63], [-1.89, 4.03, 14.63], [-1.84, 2.69, 16.46], [-3.75, 3.97, 16.55], [0.06, 6.66, 16.52], [0.11, 5.35, 18.57], [-1.91, 1.47, 18.36], [-1.77, 3.94, 18.31], [-3.35, 4.52, 31.2], [-5.84, 3.97, 31.12], [-5.09, 5.95, 31.02], [-3.27, 7.1, 30.88], [-1.63, 5.64, 30.52], [-4.56, 2.33, 30.07], [-2.47, 3.74, 29.1], [-4.7, 4.79, 29.04], [-6.62, 3.42, 28.7], [-2.59, 6.28, 28.57], [-4.28, 2.51, 27.69], [-4.56, 6.12, 27.36], [-2.99, 4.56, 26.77], [-1.28, 5.99, 26.8], [-5.4, 4.29, 26.44], [-3.01, 7.45, 26.4], [-4.66, 6.25, 25.09], [-0.87, 7.45, 25.06], [-3.85, 4.14, 24.66], [-1.9, 5.26, 24.68], [-2.88, 7.28, 24.15], [-5.85, 4.05, 23.87], [-3.66, 5.53, 22.91], [-3.4, 3.03, 22.74], [-1.53, 6.94, 22.48], [-3.83, 8.08, 22.39], [-5.41, 4.3, 21.57], [-3.32, 4.41, 20.97], [-4.15, 6.52, 20.48], [-2.42, 7.83, 20.67], [-4.19, 2.75, 19.83], [-1.76, 5.78, 20.21], [-5.85, 8.06, 31.2], [-8.34, 7.51, 31.12], [-7.59, 9.49, 31.02], [-9.53, 5.33, 30.88], [-7.89, 3.87, 30.52], [-7.06, 5.87, 30.07], [-4.97, 7.28, 29.1], [-7.2, 8.32, 29.04], [-9.12, 6.96, 28.7], [-8.85, 4.51, 28.57], [-6.79, 6.05, 27.69], [-7.07, 9.66, 27.36], [-5.49, 8.1, 26.77], [-7.53, 4.22, 26.8], [-7.9, 7.83, 26.44], [-9.26, 5.68, 26.4], [-7.2, 9.82, 25.09], [-7.16, 5.71, 25.09], [-6.39, 7.7, 24.72], [-4.44, 8.83, 24.72], [-9.16, 5.54, 24.13], [-8.36, 7.59, 23.84], [-6.21, 9.07, 22.97], [-5.9, 6.54, 22.89], [-7.81, 5.19, 22.46], [-10.08, 6.27, 22.3], [-7.99, 7.81, 21.5], [-5.77, 7.91, 21.19], [-6.57, 9.82, 20.52], [-8.62, 5.99, 20.49], [-6.51, 6.07, 20.43], [-7.9, 3.81, 20.19], [-0.84, 0.98, 31.2], [0.42, 5.74, 31.12], [-2.59, 2.41, 31.02], [-0.77, 3.56, 30.88], [0.87, 2.11, 30.52], [1.7, 4.1, 30.07], [0.03, 0.2, 29.1], [-2.2, 1.25, 29.04], [-0.37, 5.19, 28.7], [-0.09, 2.74, 28.57], [1.97, 4.28, 27.69], [-2.06, 2.58, 27.36], [-0.49, 1.02, 26.77], [1.23, 2.45, 26.8], [0.86, 6.06, 26.44], [-0.5, 3.91, 26.4], [-2.14, 2.71, 25.04], [1.58, 3.94, 25.06], [2.35, 5.93, 24.66], [0.52, 1.76, 24.67], [-0.38, 3.75, 24.06], [0.43, 5.8, 23.67], [-1.22, 1.95, 22.82], [2.83, 4.76, 22.8], [0.93, 3.38, 22.37], [-1.36, 4.47, 22.22], [0.67, 6.13, 21.22], [-0.75, 0.75, 21.02], [-1.7, 2.72, 20.32], [-0.04, 4.16, 20.49], [2.12, 4.23, 20.3], [0.84, 2.0, 20.08]], "relaxed_positions_A": [[-7.51, 5.31, 7.2], [-5.63, 6.59, 7.27], [-5.63, 9.34, 7.27], [-5.63, 7.96, 9.07], [-7.51, 9.3, 9.05], [-7.51, 6.63, 9.05], [-7.51, 5.31, 10.91], [-5.63, 6.63, 10.95], [-5.63, 9.29, 10.95], [-5.63, 7.96, 12.8], [-7.51, 9.29, 12.8], [-7.51, 6.63, 12.8], [-7.5, 5.29, 14.67], [-5.63, 6.65, 14.7], [-5.62, 9.25, 14.71], [-5.63, 7.93, 16.68], [-7.49, 9.31, 16.55], [-7.5, 6.62, 16.52], [-7.54, 5.34, 18.39], [-5.52, 6.52, 18.46], [-5.68, 9.34, 18.41], [-3.76, 5.31, 7.2], [-1.88, 6.59, 7.27], [-5.63, 4.03, 7.27], [-5.63, 2.66, 9.07], [-7.51, 3.99, 9.05], [-3.75, 6.63, 9.05], [-3.76, 5.31, 10.91], [-1.88, 6.63, 10.95], [-5.63, 3.99, 10.95], [-1.88, 7.96, 12.8], [-7.51, 3.98, 12.8], [-3.75, 6.63, 12.8], [-3.77, 5.32, 14.69], [-1.88, 6.63, 14.66], [-5.63, 3.98, 14.68], [-1.91, 7.94, 16.56], [-7.52, 3.99, 16.54], [-3.77, 6.57, 16.6], [-3.65, 5.13, 18.55], [-1.8, 6.59, 18.23], [-5.67, 3.98, 18.4], [-0.0, 0.0, 7.2], [-9.39, 6.59, 7.27], [1.87, 4.03, 7.27], [1.88, 2.66, 9.07], [-0.0, 3.99, 9.05], [0.0, 1.32, 9.05], [3.75, 5.31, 10.91], [-9.38, 6.63, 10.95], [1.88, 3.99, 10.95], [1.88, 2.65, 12.8], [0.0, 3.98, 12.8], [0.0, 1.33, 12.8], [-7.48, 10.6, 14.67], [-9.37, 6.61, 14.65], [1.88, 4.0, 14.63], [1.89, 2.66, 16.48], [0.03, 4.04, 16.55], [-0.03, 1.31, 16.51], [-0.11, 0.07, 18.49], [-9.45, 6.6, 18.21], [1.9, 3.95, 18.21], [-0.0, 5.31, 7.2], [-1.88, 1.28, 7.27], [-1.88, 4.03, 7.27], [-1.88, 2.66, 9.07], [-3.75, 3.99, 9.05], [0.0, 6.63, 9.05], [-0.0, 5.31, 10.91], [-1.88, 1.33, 10.95], [-1.88, 3.99, 10.95], [-1.88, 2.65, 12.8], [-3.75, 3.98, 12.8], [0.0, 6.63, 12.8], [0.01, 5.33, 14.69], [-1.85, 1.33, 14.65], [-1.88, 4.02, 14.64], [-1.83, 2.7, 16.5], [-3.75, 3.98, 16.55], [0.06, 6.66, 16.54], [0.12, 5.38, 18.62], [-1.88, 1.48, 18.39], [-1.77, 3.95, 18.35], [-3.35, 4.52, 31.28], [-5.84, 3.97, 31.2], [-5.09, 5.95, 31.1], [-3.27, 7.1, 30.96], [-1.63, 5.64, 30.61], [-4.56, 2.33, 30.16], [-2.47, 3.74, 29.18], [-4.7, 4.79, 29.12], [-6.62, 3.42, 28.78], [-2.59, 6.28, 28.66], [-4.28, 2.51, 27.77], [-4.56, 6.12, 27.44], [-2.99, 4.56, 26.85], [-1.28, 5.99, 26.88], [-5.4, 4.29, 26.53], [-3.01, 7.45, 26.48], [-4.67, 6.25, 25.16], [-0.87, 7.44, 25.12], [-3.86, 4.13, 24.74], [-1.92, 5.26, 24.74], [-2.89, 7.29, 24.22], [-5.85, 4.05, 23.93], [-3.68, 5.51, 22.98], [-3.42, 3.02, 22.8], [-1.56, 6.93, 22.53], [-3.85, 8.08, 22.45], [-5.44, 4.29, 21.61], [-3.35, 4.41, 21.04], [-4.19, 6.51, 20.52], [-2.46, 7.82, 20.73], [-4.23, 2.73, 19.88], [-1.79, 5.76, 20.24], [-5.85, 8.06, 31.28], [-8.34, 7.51, 31.2], [-7.59, 9.49, 31.1], [-9.53, 5.33, 30.96], [-7.89, 3.87, 30.61], [-7.06, 5.87, 30.16], [-4.97, 7.28, 29.18], [-7.2, 8.32, 29.12], [-9.12, 6.96, 28.78], [-8.85, 4.51, 28.66], [-6.79, 6.05, 27.77], [-7.07, 9.66, 27.44], [-5.49, 8.1, 26.85], [-7.53, 4.22, 26.88], [-7.9, 7.83, 26.53], [-9.26, 5.68, 26.48], [-7.21, 9.82, 25.16], [-7.17, 5.71, 25.15], [-6.4, 7.7, 24.79], [-4.45, 8.83, 24.78], [-9.17, 5.55, 24.19], [-8.37, 7.6, 23.89], [-6.23, 9.07, 23.03], [-5.92, 6.54, 22.95], [-7.83, 5.19, 22.52], [-10.09, 6.29, 22.35], [-8.02, 7.81, 21.55], [-5.8, 7.92, 21.24], [-6.61, 9.83, 20.58], [-8.67, 6.0, 20.52], [-6.54, 6.08, 20.48], [-7.94, 3.81, 20.26], [-0.84, 0.98, 31.28], [0.42, 5.74, 31.2], [-2.59, 2.41, 31.1], [-0.77, 3.56, 30.96], [0.87, 2.11, 30.61], [1.7, 4.1, 30.16], [0.03, 0.2, 29.18], [-2.2, 1.25, 29.12], [-0.37, 5.19, 28.78], [-0.09, 2.74, 28.66], [1.97, 4.28, 27.77], [-2.06, 2.58, 27.44], [-0.49, 1.02, 26.85], [1.23, 2.45, 26.88], [0.86, 6.06, 26.53], [-0.5, 3.91, 26.48], [-2.14, 2.71, 25.11], [1.57, 3.94, 25.12], [2.34, 5.92, 24.73], [0.51, 1.76, 24.73], [-0.39, 3.76, 24.12], [0.42, 5.8, 23.72], [-1.24, 1.95, 22.89], [2.81, 4.76, 22.87], [0.91, 3.39, 22.42], [-1.38, 4.47, 22.28], [0.66, 6.13, 21.27], [-0.78, 0.75, 21.1], [-1.74, 2.74, 20.36], [-0.05, 4.15, 20.54], [2.1, 4.23, 20.35], [0.78, 1.99, 20.11]], "largest_force_eV_per_A": 0.015}, "run_times": ["structure search with the learned potential PET-MAD and D3 (180 atoms): 259 s on 16 vCPUs (AMD EPYC).", "r²SCAN+rVV10 relaxation of a slab in our DFT code, 3 runs (84 to 180 atoms): 139 to 736 s each on 16 vCPUs (AMD EPYC, Intel Xeon).", "r²SCAN+rVV10 single point of a slab in our DFT code (180 atoms): 361 s on 60 vCPUs (Intel Xeon).", "r²SCAN+rVV10 single point of a slab in our DFT code, 2 runs (84 to 96 atoms): 87 to 245 s each on 16 vCPUs (AMD EPYC, Intel Xeon)."]}